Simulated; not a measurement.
{"formula": "SmZnGa", "space_group": "P6_3/mmc", "property": "relaxed structure and formation energy", "method": {"name": "r²SCAN", "program": "our DFT code", "known_error": "On compounds of trivalent lanthanides with 4f in the core in our tests, it missed measured volumes by 1.5% and five formation enthalpies by 0.1 eV per atom on average. Its competing phases and elements may have used one too. Put on one zero, their energies agreed within 0.13 meV per atom in nine of ten, but about one magnetic run in fifty ended in another state."}, "notes": ["A learned potential took the relaxation's first steps, and DFT finished it. No distortion of lower symmetry was looked for, except any that an order of spins or orbitals brings, so the crystal may be unstable against one.", "The hull is built from a list of measured and predicted phases of these elements, in the same method. Most of those were relaxed by a learned potential and then loosely by DFT, which in a few left the potential's cell as it was.", "The states at the Fermi level are averaged over about 0.1 eV.", "A real form can lie above another if it is made at high pressure or temperature. DFT can also misrank two forms, as r²SCAN puts rutile above anatase, and hcp Co above bcc.", "Sm is calculated as trivalent, with its 4f electrons held in the core, so their moment and levels are left out. Its PAW file is pslibrary's, regenerated with an added f projector that was set by agreement with VASP.", "Holding 4f in the core leaves false steps in formation energy from one lanthanide to the next. The energy above the hull mostly cancels these steps. A frozen 4f shell overstates the lanthanides' contraction. In our r²SCAN tests against measured cells, insulators' volumes were typically 2% too large with Pr or Nd and 1 to 2% too small with Dy to Tm, against 0.5% too large with Y, La or Lu."], "values": {"formation_energy_eV_per_atom": -0.647, "energy_above_hull_meV_per_atom": 23, "band_gap_eV": 0.0, "states_at_fermi_level_per_eV_per_atom": 0.39, "unenhanced_sommerfeld_coefficient_mJ_per_K2_per_mol_of_atoms": 0.93, "density_g_per_cm3": 7.49, "volume_Å3_per_atom": 21.09, "magnetic_order_without_4f_moments": "none", "dimensions_of_bonding": 3, "is_polar": false, "nearest_neighbours_Å": {"Zn–Ga": 2.54, "Sm–Zn": 3.16}, "neighbours": {"Sm": "6 Zn at 3.16 Å, 6 Ga at 3.16 Å and 2 Sm at 3.78 Å", "Zn": "3 Ga at 2.54 Å and 6 Sm at 3.16 Å", "Ga": "3 Zn at 2.54 Å and 6 Sm at 3.16 Å"}, "lowest_mixture_of_other_formulas": [{"formula": "SmGa2", "space_group": "P6/mmm", "share_of_atoms": 0.5, "formation_energy_eV_per_atom": -0.811, "structure_is_from": "the Materials Project"}, {"formula": "SmZn2", "space_group": "Imma", "share_of_atoms": 0.5, "formation_energy_eV_per_atom": -0.43, "structure_is_from": "the Materials Project"}], "energy_above_that_mixture_meV_per_atom": -27}, "structure": {"cell": {"a": 4.395, "c": 7.563}, "sites": [["Sm", "2a", 0, 0, 0], ["Zn", "2c", "1/3", "2/3", 0.25], ["Ga", "2d", "1/3", "2/3", 0.75]], "relaxed_in": "r²SCAN", "before_relaxation": {"source": "a calculated one from the Materials Project", "space_group": "P6_3/mmc", "cell": {"a": 4.411, "c": 7.522}, "sites": [["Sm", "2a", 0, 0, 0], ["Zn", "2c", "1/3", "2/3", 0.25], ["Ga", "2d", "1/3", "2/3", 0.75]]}}, "notes_on_the_results": {"notes": ["The formation energy is relative to rhombohedral Sm, hcp Zn and α-Ga.", "The crystal lies 23 meV per atom above another structure of this formula, one built by analogy with a form of ErZnGa, in space group P6_3mc. That structure has a formation energy of −0.670 eV per atom and 20.9 Å³ per atom, and is listed with 6 atoms in its primitive cell. On its own mesh of k-points, that structure's gap is zero in r²SCAN.", "The relaxed crystal is itself among the listed phases, one from the Materials Project, and the Materials Project or the COD lists a sample in its space group.", "No lower state came from starting with parallel or opposed spins. The first, coarse run had moments, which died in the relaxation."]}, "run_times": {"relaxation_and_ground_state": ["Our DFT code, r²SCAN single point, 11 runs: from 5 s (6 atoms, 320 k-points, light settings) to 27 s (12 atoms, 160 k-points, spin-polarised, light settings) on 4 vCPUs (AMD EPYC), summing to 2.4 min.", "Our DFT code, r²SCAN relaxation, 3 runs (6 atoms): from 6 s to 11 s (both of those: 405 k-points, spin-polarised, 5 steps) on 16 vCPUs (AMD EPYC), summing to 23 s.", "Our DFT code, r²SCAN single point with band energies (6 atoms, 486 k-points, bands at 155 k-points): 16 s on 4 vCPUs (AMD EPYC).", "Together these used 17 vCPU-minutes."]}}